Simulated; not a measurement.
{"material": "amorphous Sb₁₇Ga₇Se₇₆", "nominal_atomic_percent": {"Ga": 7.0, "Sb": 17.0, "Se": 76.0}, "how_its_cells_were_made": "A learned potential (a NEP) cooled 6 melts of about 100 atoms (starting temperature 1200 K) at 0.7 K/ps, under 0.3 GPa, and another, PET-MAD, annealed them. VASP, in r²SCAN+rVV10 without spin, then relaxed each glass's atoms and volume at 0 K. The melts were cooled under a load, which was chosen to bring six trial glasses near their measured densities. So fast a quench leaves more disorder than a real glass has, and the composition may really crystallise or unmix.", "cell": "Number 2 of 6. One cell's values scatter about the glass's.", "atoms_in_the_cell": {"Ga": 7, "Sb": 17, "Se": 76}, "structure": {"method": "A learned potential's quench, last relaxed in r²SCAN+rVV10 by our DFT code.", "cubic_cell_side_angstrom": 14.343, "positions_angstrom": {"Ga": [[0.75, 4.51, 2.55], [1.88, 2.88, 5.51], [0.49, 11.65, 3.41], [3.49, 11.06, 11.8], [1.76, 0.7, 2.44], [2.33, 13.41, 5.88], [4.02, 5.58, 4.4]], "Sb": [[2.83, 13.9, 9.12], [1.73, 7.87, 12.18], [12.53, 10.07, 6.01], [12.0, 10.73, 12.65], [5.11, 3.23, 8.22], [6.54, 12.73, 3.98], [0.51, 6.91, 5.55], [7.34, 3.27, 11.22], [12.44, 1.56, 10.62], [10.0, 7.54, 10.19], [4.8, 8.97, 3.65], [6.82, 8.78, 9.06], [0.84, 1.13, 13.09], [3.55, 11.97, 1.21], [5.99, 1.0, 0.86], [1.0, 10.27, 9.33], [2.2, 4.2, 10.89]], "Se": [[4.08, 3.21, 4.72], [3.04, 2.05, 12.05], [7.99, 3.73, 5.89], [2.52, 5.54, 13.05], [5.71, 8.95, 13.87], [7.34, 4.71, 7.94], [0.66, 9.57, 6.57], [3.71, 11.37, 9.4], [5.99, 6.66, 3.52], [7.55, 7.14, 10.93], [14.27, 4.16, 4.81], [8.83, 0.17, 11.37], [2.19, 8.9, 0.28], [10.34, 4.17, 11.35], [7.51, 11.19, 10.04], [11.74, 3.88, 1.04], [10.47, 5.03, 9.19], [12.67, 9.37, 9.67], [12.6, 8.39, 13.7], [3.83, 8.68, 6.41], [0.82, 13.11, 7.72], [10.34, 12.92, 0.91], [12.13, 0.14, 7.76], [7.13, 1.56, 6.19], [7.78, 10.94, 12.33], [12.02, 11.28, 0.87], [13.96, 3.33, 8.37], [5.85, 1.47, 10.0], [0.76, 13.08, 1.41], [13.54, 3.04, 12.55], [4.3, 12.81, 13.19], [2.05, 7.84, 9.6], [9.64, 9.54, 12.71], [8.68, 8.81, 2.23], [11.02, 5.6, 6.01], [11.05, 13.92, 11.73], [10.22, 3.76, 2.76], [12.58, 7.01, 7.13], [4.57, 5.02, 10.07], [11.78, 11.1, 8.4], [10.03, 5.93, 12.76], [14.28, 14.13, 10.94], [4.09, 7.68, 0.81], [7.43, 4.29, 0.48], [2.68, 11.57, 4.42], [10.11, 13.84, 6.82], [4.13, 14.24, 2.49], [6.03, 4.67, 12.96], [6.0, 9.63, 5.89], [9.94, 6.91, 2.7], [1.09, 10.71, 12.07], [13.15, 8.16, 3.88], [10.87, 1.71, 4.02], [6.13, 11.03, 2.05], [8.32, 0.59, 7.97], [11.53, 0.55, 0.54], [12.54, 0.91, 2.67], [8.5, 11.3, 5.04], [12.9, 12.26, 4.69], [0.17, 9.4, 2.47], [1.8, 2.77, 1.27], [3.86, 6.35, 6.71], [13.31, 5.61, 1.39], [9.85, 10.6, 3.23], [1.84, 2.56, 7.94], [9.31, 6.82, 5.01], [13.53, 7.2, 11.94], [12.65, 2.27, 6.74], [2.18, 6.45, 3.09], [5.88, 3.35, 1.99], [0.99, 0.75, 4.7], [4.28, 14.22, 6.97], [8.39, 1.78, 13.12], [7.85, 0.04, 2.41], [9.07, 8.43, 7.86], [4.56, 8.83, 11.82]]}}, "density": {"method": "The volume that VASP's r²SCAN+rVV10 gave after the learned potential's quench.", "known_error": "It was about 4% under the measured density in 32 chalcogenide glasses and films.", "g_per_cm3": 4.82}, "thermal_conductivity": {"method": "Calculated by the harmonic theory of Allen and Feldman, in r²SCAN+rVV10 without spin, by our plane-wave PAW DFT code. That relaxed the cell's atoms again at its volume, to 0.003 eV/Å, and found its force constants by perturbation theory, at 420 eV and Γ. They were interpolated to 4×4×4 wavevectors. The long-ranged forces of the Born charges are left out in this cell, where the filled and empty levels at that k-point, which may be a defect's, lie within 0.5 eV, and the levels there are smeared by 0.05 eV. A mode's diffusivity sums its couplings to the others by the heat flux, and we gave that sum's delta function a Gaussian's standard deviation of 0.35 meV, which is four spacings of the lower half of the modes. The modes have Bose–Einstein statistics, and the structure is frozen at every temperature. Anharmonicity, the long free paths of sound waves, any electrons' heat and a film's interfaces are left out.", "known_error": "It usually reads low, and it failed its check on changes. For about 35 chalcogenide glasses and films at room temperature, it gave a median of about 0.75 of the measured value, and 0.6 to 1.15 for eight in ten. Most bulk selenides read about 0.7, as did Ge₂Sb₂Te₅, the best-measured film, while one laboratory's films and two Te-rich glasses mostly read high. It followed the changes among bulk Ge–Ga–Se glasses, but among like tellurides it did worse than assuming none. Other temperatures are unchecked, and many such glasses soften or crystallise below 600 K.", "cautions": ["Some of these results are doubtful; see the notes after them."], "at_300_k_w_per_m_k": 0.145, "along_x_y_and_z_at_300_k_w_per_m_k": [0.137, 0.146, 0.151], "by_temperature_w_per_m_k": {"100 K": 0.134, "150 K": 0.14, "200 K": 0.143, "250 K": 0.144, "300 K": 0.145, "400 K": 0.145, "500 K": 0.146, "600 K": 0.146}, "notes_on_the_results": {"cautions": ["In this cell, some interpolated modes away from Γ are imaginary, and are left out."]}}, "run_times": ["r²SCAN+rVV10 relaxation, perturbation theory and Allen–Feldman sums in our DFT code (100 atoms): 4,061 s on 16 vCPUs (AMD EPYC)."]}